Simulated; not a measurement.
{"material": "amorphous SiO₂/largely crystalline HfO₂ with an oxide layer of 50% Hg and 50% Zr", "family": "dipole layers between amorphous silica and largely crystalline hafnia", "design": {"dopant": "Zr", "codopant": "Hg", "share": 50}, "added_cations_1e14_per_cm2": {"Hg": 3.63, "Zr": 3.63}, "method": "Learned potentials made this structure. NEP89 quenched the two films, and PET-MAD relaxed them, and then, with every mass set to 25 u, melted the middle of the stack at 5000 K, held it at 3200 K for 4.5 ps, cooled it to 1400 K in 9 ps and then to 100 K, and relaxed it. r²SCAN at 500 eV (PAW, Γ point, dipole correction) then relaxed it for up to 12 steps, towards 0.12 eV/Å. Atoms tagged 0 stayed where the potentials put them, and those tagged 2 moved as one body. The undoped stacks' and crystalline oxides' values were calculated beforehand in the DFT code, with the same PAW files. A threshold shift is the vacuum step of a blank, which is the same stack with a layer of HfO₂, less this stack's.", "check_against_measurements": {"summary": "This method missed its check against measured shifts twice. At first, against the stack with no layer, only three of La, Al, Y, Mg and Sc had the right sign, where four were asked. The blank was brought in after that, and Ti, Ta, Sr and three lanthanides were tried, the last with Y standing in for them in the melt. Differences between layers were then 0.32 V off (root mean square), where 0.25 was allowed and predicting no change gives 0.44. Against the blank, ten of the 11 shifts were too negative, and two of the three measured as positive weren't reproduced. The most negative shift was about twice the largest reported for it, and for the four new elements with negative measured shifts, differences were no better than predicting none. So the check supports a large change's direction, and not its size. Most measured doses are unknown, and two values are inferred from abstracts. The other elements, and the gap, thickness and energy, are unchecked.", "properties": {"threshold shift": {"bar": "missed, with differences between layers 0.32 V off, where 0.25 was allowed and predicting no change gives 0.44, and two of three measured positive shifts not reproduced", "least_change_taken_as_resolved": "0.75 V"}}}, "limits": "There is no silicon channel, gate metal or fixed charge, and the layer was put at the interface by hand. The potentials have no explicit long-range electrostatics. PET-MAD's energies favour large dipoles more than r²SCAN's do, so it probably exaggerates differences between layers. The slab's free faces can set its gap. The melt's height is fixed by an assumed volume for each oxide, which the added thickness mostly repeats.", "zero_of_the_shifts": "The blank only adds HfO₂ to HfO₂, which should shift nothing, yet its vacuum step lies 0.26 ± 0.05 V from that of the stack with no layer, for an unknown cause. So the zero of these shifts is unsure by about that much, and those from the blank were mostly more negative than the measured ones.", "failed": "Only 83 of the 128 cells gave a value, which is too few for a fair mean. Left out: 34 because the gap was under 0.2 eV; 11 because an atom of the melt reached an outer face.", "run_times": ["melt and quench of 2 cells with the learned potential PET-MAD, 64 runs (164 atoms): 2,432 to 6,068 s each on 4 vCPUs (AMD EPYC, Intel Xeon).", "r²SCAN relaxation, 117 runs (164 atoms): 139 to 2,108 s each on 16 vCPUs (AMD EPYC, Intel Xeon).", "HSE06 single point, 2 runs (164 atoms): 415 to 482 s each on 16 vCPUs (AMD EPYC)."]}